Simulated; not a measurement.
{"formula": "Cs2Ac2IrO7", "space_group": "R-3c", "property": "Mössbauer parameters", "of": {"nucleus": "193Ir"}, "method": {"name": "r²SCAN", "program": "dft", "known_error": "These runs use the DFT code's usual PAW data, as the ground state did."}, "notes": ["The hyperfine field rests on the calculated magnetic order, leaves out its orbital and dipolar parts, which can be as large, and isn't given as a value. It has hardly been tested at this nucleus, and may be several times off.", "Spin–orbit coupling is left out, which can move the gradients at and beside Ir. In our tests it moved some heavy elements' by next to nothing, and Bi's in Bi₂Se₃ by over half.", "The gradients are those of the magnetic state, whose order, uneven filling of the orbitals or slight distortion can give a site a gradient or an asymmetry that the structure's symmetry forbids.", "The gradient at Ir depends on how its open d shell is filled, which spin–orbit coupling, left out here, can change. In our tests on four salts of Fe with nearly degenerate d orbitals, the splittings were mostly 1.6 to 3 times too large.", "The remaining notes are on the crystal's structure and ground state.", "With spin–orbit coupling a gap in r²SCAN is usually too narrow, so it needn't be nearer the real one than the gap without.", "The magnetic orders were compared without spin–orbit coupling, which is strong on Ir, and can change which is lowest.", "r²SCAN can choose the wrong magnetic order, or give one to a crystal that really has none."], "caution": "The crystal's structure or ground state is in some doubt; see the notes after the results.", "structure": {"cell": {"a": 5.925, "c": 41.712}, "sites": [["Cs", "12c", 0, 0, 0.0872], ["Ac", "12c", 0, 0, 0.1918], ["Ir", "6b", 0, 0, 0], ["O", "6a", 0, 0, 0.25], ["O", "36f", 0.0239, 0.4432, 0.1916]], "relaxed_in": "r²SCAN", "starting_structure": "a guess, made by putting other elements into another crystal's structure, and relaxing or resizing it with learned potentials"}, "values": {"sites": {"Ir": {"isomer_shift_mm_per_s": 0.94, "quadrupole_splitting_mm_per_s": 0.91, "Vzz_1e21_V_per_m2": 5.92, "asymmetry": 0.02, "Vzz_axis": "along c", "contact_hyperfine_field_T": null}}}, "ground_state": {"method": "r²SCAN", "program": "dft", "energy_above_hull_meV_per_atom": 0, "magnetic_order": "antiferromagnetic"}, "notes_on_the_results": {"notes": ["The parameters are for atoms at rest. Velocities are for the γ ray of 73 keV. The splitting has the sign of eQVzz, for the ground level's tabulated quadrupole moment Q of +751 mb (Stone, IAEA, INDC(NDS)-0833, 2021).", "At Ir the calculation gives a contact hyperfine field of size 82.8 T.", "By Löwdin's projections in the DFT code, Ir's d orbitals hold 6.55 electrons, and dxy + dx²−y² − (dxz + dyz)/2 − dz² is −0.09, with z along the axis of Vzz. These counts move charge from anions to cations, so they compare only between sites with like neighbours, and to about 0.03 electron. A positive imbalance makes Vzz more positive, but uneven p orbitals, which aren't counted, often outweigh it.", "The isomer shift is against Ir metal, from the density at the nucleus by a straight line that is fitted to the measured shifts of 7 sites. So few sites make the known error itself unsure, and five of them are complex ions, which we calculated in salts of our own choice.", "The remaining notes are on the crystal's structure and ground state.", "The ground state's band edges weren't searched for again with spin–orbit coupling, so its gap with that may be too wide.", "Without a U, the gap in r²SCAN of a compound with moments on an open d shell can be several times too narrow."]}, "run_times": {"this_property": ["r²SCAN single point with electric field gradients (48 atoms, 50 k-points, spin-polarised): 1.7 min on 16 vCPUs (Intel Xeon).", "r²SCAN single point (48 atoms, 50 k-points, spin-polarised): 2.9 min on 16 vCPUs (Intel Xeon).", "Together these used 72 vCPU-minutes."]}}